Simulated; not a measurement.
{"formula": "Ba2SnO4", "space_group": "I4/mmm", "property": "point defect", "of": {"defect": "La on Ba's site"}, "method": {"name": "HSE06 supercell at one k-point, with the atoms held where r²SCAN left them after a search in PBEsol, and corrected for its size", "program": "VASP 6.6.1, with our DFT code for the band gap and the permittivities, and pydefect 0.10.1 for the correction", "known_error": "Twenty donors' levels were 0.13 eV from measured ones on average, but the eight deeper than 0.1 eV were 0.3 off and the worst 1.2."}, "notes": ["Charges from +1 to −1 were calculated, in a supercell of 63 atoms whose images lie 11.1 Å apart. There, at one k-point, VASP relaxed nine defect structures with PBEsol, and then, with r²SCAN, the best at each charge that the defect held. A relaxation stops, often at its first step in the second functional, once it is predicted to gain under 4 meV more in the first or 8 meV in the second, and that gain is counted. One that runs out of steps may have up to 50 meV left. The size correction (after Kumagai and Oba) uses a static permittivity of 12.9 to 19.6 by axis.", "Where La has a partly filled d or f shell, its levels are less sure, since its structures and spins are r²SCAN's, and a hybrid too can misplace such a shell.", "This La has its usual valence at a charge of +1, so at −1 the last electrons may be trapped on the host's atoms beside it. Only the nearest neighbours are listed, so longer bonds may be left out.", "The remaining notes are on the crystal's structure and ground state.", "The gap in r²SCAN is typically 20 to 30% too narrow, by our tests."], "caution": "Some of these results are doubtful; see the notes after them.", "values": {"host_band_gap_eV": 4.37, "stable_charges": null, "transition_levels": [{"charges": "+1/-1", "above_valence_band_eV": null, "below_conduction_band_eV": null}]}, "structure": {"cell": {"a": 4.159, "c": 13.311}, "sites": [["Ba", "4e", 0, 0, 0.3538], ["Sn", "2a", 0, 0, 0], ["O", "4c", 0, 0.5, 0], ["O", "4e", 0, 0, 0.1552]], "relaxed_in": "r²SCAN", "starting_structure": "a measured one from the Crystallography Open Database"}, "ground_state": {"method": "r²SCAN", "program": "our DFT code", "energy_above_hull_meV_per_atom": 0, "magnetic_order": "none"}, "notes_on_the_results": {"notes": ["VASP then ran HSE06 on two of the defect's structures and on the perfect cell, with the atoms held. Those are the states that were stable in r²SCAN or might become so, and the hybrid hasn't tested any other charge. The valence-band top is the perfect cell's highest level, moved by r²SCAN's step from its k-point to the true top, and the gap of 4.4 eV is HSE06's by our DFT code. These values leave out spin–orbit coupling, which hardly changes the ground state's gap.", "The study in r²SCAN has these doubts. At a charge of −1, but for the move of the conduction-band bottom to HSE06's, electrons are bound hardly more deeply than in the perfect crystal, if at all, and may lie on the host. So that charge isn't counted. Whether a charge more negative than +1 is stable isn't known, since that turns on an energy that this method can't give. The hybrid ran only on its structures, so a level beside a charge of −1 isn't settled here either.", "As the Fermi level rises through the gap, the defect's charge seems to go from +1 to −1. (+1/−1) isn't settled, and came out 4.19 eV above the valence-band top and 0.18 eV below the conduction-band bottom. It takes more than one electron at once (negative U), and there the charge 0 lies 0.16 eV higher by a hydrogen-like estimate.", "Counting from the valence-band top, the study from r²SCAN's energies, in the same gap, has (+1/−1) at 4.24 eV. Not all of that study's levels are settled.", "At a charge of +1, it has 9 O at 2.52 to 2.75 Å, where Ba had 9 O at 2.64 to 2.94 Å. At a charge of −1, it has 9 O at 2.11 to 2.84 Å, where Ba had 9 O at 2.64 to 2.94 Å, and one O atom has moved 0.8 Å towards the defect's site.", "HSE06 often makes so wide a gap too narrow, by a few tenths of an eV or, in the widest, by over 2 eV, so levels may lie further from one edge or both than is given, and one just inside the true gap may be missed."]}, "run_times": {"this_property": ["Our DFT code, r²SCAN single point (7 atoms, 72 k-points): 4 s on 4 vCPUs (Intel Xeon).", "Our DFT code, HSE06 single point with band energies (7 atoms, 75 k-points, bands at 4 k-points): 42 s on 16 vCPUs (Intel Xeon).", "Our DFT code, r²SCAN single point with band energies (7 atoms, 147 k-points, bands at 4 k-points): 4 s on 4 vCPUs (Intel Xeon).", "Our DFT code, r²SCAN DFPT Γ-point phonons, permittivity and Born charges with their ground state (7 atoms, 72 k-points, 72-point k-mesh for the field's response in a reduced basis): 4.4 min on 4 vCPUs (Intel Xeon).", "pydefect, finite-size charge corrections, 12 runs: 2 to 3 s each on 4 vCPUs, summing to 29 s.", "Its runs, timed or not, include those on the perfect crystal, and the semilocal search for the defect's structures."]}}